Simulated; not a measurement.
{"material": "amorphous SiO₂/largely crystalline HfO₂ with an oxide layer of 75% B and 25% Ti", "family": "dipole layers between amorphous silica and largely crystalline hafnia", "design": {"dopant": "B", "codopant": "Ti", "share": 25}, "added_cations_1e14_per_cm2": {"B": 5.44, "Ti": 1.81}, "method": "Learned potentials made this structure. NEP89 quenched the two films, and PET-MAD relaxed them, and then, with every mass set to 25 u, melted the middle of the stack at 5000 K, held it at 3200 K for 4.5 ps, cooled it to 1400 K in 9 ps and then to 100 K, and relaxed it. r²SCAN at 500 eV (PAW, Γ point, dipole correction) then relaxed it for up to 12 steps, towards 0.12 eV/Å. Atoms tagged 0 stayed where the potentials put them, and those tagged 2 moved as one body. The undoped stacks' and crystalline oxides' values were calculated beforehand in the DFT code, with the same PAW files. A threshold shift is the vacuum step of a blank, which is the same stack with a layer of HfO₂, less this stack's.", "check_against_measurements": "This method missed its check: for six elements, differences between mean shifts were 0.32 V off, where 0.25 was allowed and predicting no change gives 0.44. That supports a large change's direction, and not its size. The other quantities are unchecked. No measured shift was compared for B. Measured with Ti alone, in other stacks: about +0.25 V for 1 nm of its oxide (Maeng et al., Applied Physics Letters 96, 082905, 2010).", "limits": "There is no silicon channel, gate metal or fixed charge, and the layer was put at the interface by hand. The potentials have no explicit long-range electrostatics. PET-MAD's energies favour large dipoles more than r²SCAN's do, so it probably exaggerates differences between layers. The slab's free faces can set its gap. The melt's height is fixed by an assumed volume for each oxide, which the added thickness mostly repeats.", "note": "This is one small glass. Its step scatters from glass to glass by 0.6 to 1.2 V, depending on the layer, so only the mean of many is a prediction. A state's shares are as the DFT code divides it among the atoms, and another division would give other shares.", "zero_of_the_shifts": "The blank only adds HfO₂ to HfO₂, which should shift nothing, yet its vacuum step lies 0.26 ± 0.05 V from that of the stack with no layer, for an unknown cause. So the zero of these shifts is unsure by about that much, and those from the blank were mostly more negative than the measured ones. This layer's mean shift is negative from the blank and positive from the stack with no layer, so the calculation doesn't show which way it moves a threshold.", "threshold_shift_of_all_cells_V": {"mean": -0.088, "standard_error": 0.072, "cells": 128, "mean_from_the_stack_with_no_layer": 0.177}, "r2SCAN": {"vacuum_step_hafnia_less_silica_eV": -0.981, "slab_gap_eV": 2.757, "highest_filled_state_shares": {"O": 0.95, "Si": 0.0, "Hf": 0.05, "Ti": 0.0, "B": 0.0}, "lowest_empty_state_shares": {"O": 0.2, "Si": 0.0, "Hf": 0.01, "Ti": 0.77, "B": 0.01}, "threshold_shift_V": -0.165, "largest_force_left_eV_per_angstrom": 0.095, "dopants": {"B": {"effective_coordination_number": 2.89, "oxygen_bond_angstrom": 1.363, "share_of_its_oxygens_on_Si": 0.31, "share_of_its_oxygens_on_Hf": 0.5}, "Ti": {"effective_coordination_number": 4.53, "oxygen_bond_angstrom": 1.881, "share_of_its_oxygens_on_Si": 0.0, "share_of_its_oxygens_on_Hf": 0.62}}, "Si_O_Si_bridges": 42, "oxygens_on_one_Si": 12, "O_O_bonds": 0}, "structure_from_the_learned_potentials": {"cell_angstrom": [10.5, 10.5, 29.0], "elements": "O O O O O O O O O Si O O Si Si O Si Si Si O O O O O O O Si O O O O O Si O O O O O O O O O O Si Si Si O Si O O O Si O O O Si Si O O Si Si Si O Si O Si Si O O Si O Si Si O Hf O O Hf Hf Hf O O Hf Hf O O O O Hf O O O O Hf Hf Hf Hf Hf O O O O Hf Hf O O O Hf O Hf O O O Hf Hf O O Hf O O Hf O Hf O O O Hf Hf O O O O O O Hf O O O O O O O O O O Ti B O O O B O B O O O O B Ti O O B O O O B", "tags": "011011101101010001010010001001110010000111001101111111010001000001001111211122121221111211221111112221122222122211212222221212211111221222121111111111111111111111111", "positions_angstrom": [[2.528, 2.356, 7.985], [3.08, 8.37, 10.756], [9.995, 0.071, 10.884], [9.384, 2.866, 5.712], [6.979, 2.617, 19.298], [1.41, 1.936, 15.163], [10.376, 10.026, 16.064], [5.701, 1.542, 8.371], [4.092, 2.358, 10.438], [2.867, 7.033, 9.908], [9.777, 0.232, 5.982], [1.259, 4.247, 14.09], [1.121, 2.605, 8.759], [9.867, 0.743, 12.357], [4.651, 5.591, 5.443], [5.046, 5.304, 8.597], [5.757, 1.38, 6.758], [9.141, 9.52, 9.987], [10.267, 6.33, 7.798], [8.447, 1.468, 12.445], [6.161, 8.542, 8.1], [0.676, 4.146, 8.603], [6.938, 8.766, 13.537], [8.3, 8.687, 6.431], [2.06, 7.514, 8.583], [2.782, 2.344, 6.367], [2.851, 0.328, 11.478], [6.246, 7.569, 5.657], [6.214, 5.723, 7.565], [7.555, 9.853, 10.071], [9.4, 7.998, 10.466], [9.277, 6.547, 11.192], [2.756, 3.814, 5.679], [6.211, 10.37, 6.283], [6.704, 2.112, 10.664], [10.495, 1.789, 7.918], [9.468, 9.701, 8.437], [2.093, 6.323, 6.274], [4.251, 1.66, 6.145], [4.972, 10.006, 10.069], [1.456, 2.244, 10.298], [6.134, 7.788, 10.681], [6.706, 8.83, 6.603], [8.045, 3.649, 6.299], [3.891, 9.646, 11.223], [2.754, 2.615, 12.703], [3.29, 5.213, 6.261], [6.914, 6.734, 14.715], [0.37, 1.923, 12.761], [4.321, 6.373, 9.602], [2.764, 1.929, 11.23], [5.676, 4.062, 9.378], [5.973, 0.772, 12.813], [7.953, 6.43, 12.105], [1.117, 7.121, 7.312], [6.949, 1.9, 12.222], [1.428, 1.684, 5.718], [7.371, 4.934, 5.471], [9.78, 4.975, 8.564], [1.449, 2.695, 13.717], [6.162, 5.963, 5.96], [6.855, 2.518, 6.322], [9.676, 9.382, 6.866], [8.59, 4.231, 7.739], [10.389, 1.69, 6.286], [6.22, 9.035, 9.664], [3.717, 4.89, 7.792], [0.492, 8.458, 6.621], [5.709, 9.931, 13.646], [9.268, 5.386, 10.046], [5.501, 2.487, 9.673], [9.311, 9.803, 14.841], [3.55, 9.026, 23.557], [6.805, 0.585, 16.453], [5.405, 6.092, 17.291], [8.914, 5.354, 17.605], [1.8, 2.625, 23.127], [1.801, 7.874, 23.125], [6.144, 7.043, 12.475], [7.052, 6.585, 23.493], [7.724, 4.23, 15.936], [3.55, 5.21, 22.026], [5.301, 7.873, 23.125], [8.711, 1.328, 17.426], [5.446, 10.211, 15.177], [6.642, 3.257, 13.043], [7.056, 5.384, 19.89], [0.054, 10.46, 22.026], [0.721, 2.51, 18.288], [0.932, 7.122, 15.739], [0.048, 3.776, 23.55], [5.299, 9.34, 21.737], [1.847, 1.376, 19.443], [5.239, 1.68, 19.478], [5.479, 6.45, 19.336], [8.499, 1.316, 19.456], [0.945, 8.626, 17.171], [10.422, 7.579, 18.542], [0.051, 6.586, 23.493], [3.552, 1.336, 23.499], [1.801, 4.09, 21.735], [3.696, 9.642, 17.948], [1.184, 5.142, 15.899], [8.803, 9.344, 21.733], [1.803, 1.363, 21.545], [8.804, 6.615, 21.539], [8.8, 2.623, 23.12], [0.052, 9.028, 23.551], [0.126, 1.666, 16.688], [7.048, 3.774, 23.546], [5.297, 1.361, 21.539], [7.052, 1.334, 23.49], [8.9, 6.357, 19.304], [1.771, 6.289, 19.306], [5.3, 6.612, 21.542], [5.285, 8.462, 18.598], [5.299, 2.624, 23.12], [8.8, 4.093, 21.732], [8.806, 1.364, 21.537], [0.05, 5.209, 22.025], [1.803, 6.612, 21.542], [7.051, 10.458, 22.024], [1.781, 0.1, 17.764], [3.551, 3.777, 23.553], [1.767, 5.148, 17.737], [7.05, 5.21, 22.025], [3.551, 10.459, 22.03], [0.05, 5.372, 19.97], [5.097, 0.595, 17.758], [8.146, 0.383, 14.977], [3.661, 5.689, 19.845], [3.536, 0.006, 19.826], [1.804, 9.338, 21.733], [8.802, 7.876, 23.121], [7.041, 0.102, 19.908], [3.55, 6.585, 23.497], [0.051, 1.335, 23.497], [5.298, 4.091, 21.73], [7.358, 7.751, 19.165], [7.051, 9.026, 23.55], [2.471, 8.044, 18.529], [10.458, 0.462, 19.917], [8.744, 8.275, 15.034], [2.083, 7.165, 13.111], [5.14, 6.101, 15.557], [6.576, 3.592, 15.716], [5.322, 5.245, 12.7], [3.5, 2.578, 19.398], [5.654, 4.335, 14.85], [1.374, 6.564, 12.102], [2.818, 8.854, 16.102], [8.876, 4.416, 16.648], [4.61, 7.528, 14.484], [7.22, 9.365, 17.41], [10.029, 3.766, 16.213], [4.624, 9.19, 12.636], [7.554, 7.9, 14.543], [2.781, 7.506, 14.77], [6.157, 2.448, 16.168], [3.203, 5.815, 15.491], [6.689, 8.662, 18.401], [1.966, 6.135, 10.918], [10.026, 10.002, 13.408], [0.024, 6.418, 12.224], [5.846, 4.258, 13.436]]}, "structure_after_r2SCAN": {"cell_angstrom": [10.5, 10.5, 29.0], "elements": "O O O O O O O O O Si O O Si Si O Si Si Si O O O O O O O Si O O O O O Si O O O O O O O O O O Si Si Si O Si O O O Si O O O Si Si O O Si Si Si O Si O Si Si O O Si O Si Si O Hf O O Hf Hf Hf O O Hf Hf O O O O Hf O O O O Hf Hf Hf Hf Hf O O O O Hf Hf O O O Hf O Hf O O O Hf Hf O O Hf O O Hf O Hf O O O Hf Hf O O O O O O Hf O O O O O O O O O O Ti B O O O B O B O O O O B Ti O O B O O O B", "tags": "011011101101010001010010001001110010000111001101111111010001000001001111211122121221111211221111112221122222122211212222221212211111221222121111111111111111111111111", "positions_angstrom": [[2.528, 2.356, 7.985], [3.04, 8.309, 10.782], [10.065, -0.035, 10.833], [9.384, 2.866, 5.712], [7.035, 2.31, 19.209], [1.555, 1.799, 15.175], [10.412, 9.802, 15.947], [5.701, 1.542, 8.371], [4.133, 2.311, 10.438], [2.838, 6.992, 9.906], [9.777, 0.232, 5.982], [1.256, 4.08, 14.033], [1.121, 2.605, 8.759], [9.945, 0.594, 12.319], [4.651, 5.591, 5.443], [5.046, 5.304, 8.597], [5.757, 1.38, 6.758], [9.139, 9.451, 9.975], [10.267, 6.33, 7.798], [8.579, 1.422, 12.37], [6.161, 8.542, 8.1], [0.676, 4.146, 8.603], [6.899, 8.56, 13.514], [8.3, 8.687, 6.431], [2.06, 7.514, 8.583], [2.782, 2.344, 6.367], [2.838, 0.278, 11.422], [6.246, 7.569, 5.657], [6.214, 5.723, 7.565], [7.558, 9.802, 10.089], [9.357, 7.922, 10.443], [9.224, 6.482, 11.19], [2.756, 3.814, 5.679], [6.211, 10.37, 6.283], [6.766, 2.1, 10.627], [10.495, 1.789, 7.918], [9.468, 9.701, 8.437], [2.093, 6.323, 6.274], [4.251, 1.66, 6.145], [4.956, 9.933, 10.059], [1.48, 2.252, 10.298], [6.129, 7.716, 10.672], [6.706, 8.83, 6.603], [8.045, 3.649, 6.299], [3.872, 9.585, 11.209], [2.84, 2.525, 12.7], [3.29, 5.213, 6.261], [6.912, 6.526, 14.699], [0.513, 1.679, 12.786], [4.306, 6.345, 9.62], [2.794, 1.884, 11.208], [5.677, 4.061, 9.377], [6.14, 0.563, 12.671], [7.903, 6.334, 12.098], [1.117, 7.121, 7.312], [7.057, 1.773, 12.158], [1.428, 1.684, 5.718], [7.371, 4.934, 5.471], [9.78, 4.975, 8.564], [1.543, 2.532, 13.719], [6.162, 5.963, 5.96], [6.855, 2.518, 6.322], [9.676, 9.382, 6.866], [8.59, 4.231, 7.739], [10.389, 1.69, 6.286], [6.223, 8.98, 9.68], [3.717, 4.89, 7.792], [0.492, 8.458, 6.621], [5.754, 9.804, 13.577], [9.232, 5.332, 10.037], [5.533, 2.482, 9.675], [9.314, 9.592, 14.754], [3.58, 8.727, 23.468], [6.837, 0.388, 16.413], [5.421, 5.81, 17.202], [8.925, 5.051, 17.505], [1.83, 2.327, 23.038], [1.831, 7.576, 23.036], [6.066, 6.889, 12.442], [7.082, 6.286, 23.404], [7.833, 3.932, 15.746], [3.58, 4.912, 21.938], [5.331, 7.575, 23.036], [8.776, 1.031, 17.341], [5.457, 10.131, 15.086], [6.706, 3.057, 13.065], [7.072, 5.1, 19.794], [0.084, 10.162, 21.937], [0.659, 2.25, 18.32], [0.945, 6.896, 15.703], [0.078, 3.477, 23.462], [5.329, 9.042, 21.648], [1.881, 1.123, 19.38], [5.293, 1.398, 19.401], [5.506, 6.179, 19.256], [8.571, 1.02, 19.372], [0.932, 8.392, 17.108], [10.392, 7.323, 18.436], [0.081, 6.288, 23.404], [3.582, 1.037, 23.41], [1.831, 3.791, 21.646], [3.712, 9.392, 17.864], [1.216, 4.929, 15.852], [8.833, 9.046, 21.644], [1.833, 1.064, 21.456], [8.834, 6.317, 21.45], [8.83, 2.325, 23.031], [0.082, 8.729, 23.462], [0.219, 1.418, 16.653], [7.078, 3.475, 23.457], [5.327, 1.063, 21.45], [7.082, 1.036, 23.401], [8.918, 6.067, 19.2], [1.8, 6.038, 19.231], [5.33, 6.314, 21.453], [5.28, 8.176, 18.477], [5.329, 2.326, 23.031], [8.83, 3.794, 21.643], [8.836, 1.066, 21.448], [0.08, 4.911, 21.936], [1.833, 6.313, 21.453], [7.081, 10.159, 21.935], [1.793, -0.093, 17.656], [3.581, 3.478, 23.464], [1.816, 4.88, 17.678], [7.08, 4.911, 21.936], [3.581, 10.16, 21.942], [0.076, 5.113, 19.876], [5.126, 0.317, 17.688], [8.139, 0.161, 14.892], [3.68, 5.43, 19.758], [3.554, -0.284, 19.741], [1.834, 9.04, 21.644], [8.832, 7.578, 23.032], [7.094, -0.185, 19.806], [3.58, 6.286, 23.408], [0.081, 1.036, 23.408], [5.328, 3.792, 21.642], [7.363, 7.456, 19.009], [7.081, 8.727, 23.461], [2.442, 7.814, 18.452], [10.506, 0.114, 19.841], [8.76, 8.058, 14.934], [2.063, 7.029, 13.064], [5.154, 5.863, 15.477], [6.622, 3.37, 15.694], [5.367, 5.033, 12.685], [3.548, 2.291, 19.322], [5.672, 4.095, 14.838], [1.327, 6.468, 12.055], [2.846, 8.626, 16.034], [8.934, 4.121, 16.535], [4.616, 7.283, 14.328], [7.187, 9.09, 17.259], [10.109, 3.483, 16.159], [4.594, 9.127, 12.62], [7.548, 7.687, 14.494], [2.802, 7.304, 14.703], [6.19, 2.284, 16.274], [3.224, 5.607, 15.418], [6.68, 8.366, 18.251], [1.914, 6.061, 10.861], [10.004, 9.803, 13.312], [-0.018, 6.342, 12.203], [5.894, 4.053, 13.426]]}, "run_times": ["melt and quench of 2 cells with the learned potential PET-MAD, 64 runs (165 atoms): 2,406 to 5,073 s each on 4 vCPUs (AMD EPYC, Intel Xeon).", "r²SCAN relaxation, 128 runs (165 atoms): 118 to 1,093 s each on 16 vCPUs (AMD EPYC, Intel Xeon).", "HSE06 single point, 4 runs (165 atoms): 463 to 652 s each on 16 vCPUs (AMD EPYC, Intel Xeon)."]}